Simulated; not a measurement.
{"formula": "K2SeBr6", "space_group": "Fm-3m", "property": "dielectric response", "method": {"name": "r²SCAN perturbation theory for the field, and r²SCAN+rVV10 finite displacements for the vibrations, at 0 K", "program": "dft", "known_error": "In our tests against measurements, in r²SCAN, electronic permittivities of main-group and closed-shell compounds were typically 4% too high (65 crystals)."}, "notes": ["The indices and the reflectance, at normal incidence, hold well below the gap and above the vibrations, and the polarisability is by Clausius and Mossotti's relation.", "Tensors have x along a and y in the plane of a and b, and a Born tensor is that of the atom at its site's listed position, with a row for each direction of the field.", "The listed frequencies are harmonic, at Γ and transverse, with each degenerate set given once, and a negative one is imaginary. Stability away from Γ wasn't calculated.", "The remaining notes are on the crystal's structure and ground state.", "A real form can lie above another if it is made at high pressure or temperature. DFT can also misrank two forms, as r²SCAN puts rutile above anatase, and hcp Co above bcc.", "The gap of a halide in r²SCAN+rVV10 is typically 25 to 35% too narrow, by our tests."], "caution": "Some of these results are doubtful; see the notes after them.", "structure": {"cell": {"a": 10.357}, "sites": [["K", "8c", 0.25, 0.25, 0.25], ["Se", "4a", 0, 0, 0], ["Br", "24e", 0.2482, 0, 0]], "relaxed_in": "r²SCAN+rVV10", "starting_structure": "a measured one from the Crystallography Open Database"}, "values": {"static_permittivity": null, "electronic_permittivity": 4.49, "ionic_permittivity": null, "refractive_index": 2.12, "principal_refractive_indices": [2.119, 2.119, 2.119], "birefringence": 0.0, "reflectance_below_the_gap": 0.129, "electronic_polarisability_Å3_per_formula_unit": 35.7, "static_permittivity_tensor": null, "electronic_permittivity_tensor": [[4.49, 0, 0], [0, 4.49, 0], [0, 0, 4.49]], "born_charges_e": [{"site": "K", "mean": 1.26}, {"site": "Se", "mean": 4.22}, {"site": "Br", "mean": -1.13, "tensor": [[-2.58, 0, 0], [0, -0.4, 0], [0, 0, -0.4]]}], "infrared_active_frequencies_cm-1": [58, 107, 224], "permittivity_that_each_adds": null, "other_optical_frequencies_cm-1": [-29, 61, 67, 101, 155, 185], "highest_polar_longitudinal_frequency_cm-1": 257}, "ground_state": {"method": "r²SCAN+rVV10", "program": "dft", "energy_above_hull_meV_per_atom": 8, "magnetic_order": "none"}, "notes_on_the_results": {"notes": ["The static permittivity is too unsure to count as a result. A vibration at Γ is imaginary, at 29i cm⁻¹, so in r²SCAN+rVV10 the crystal would distort, unless zero-point motion or heat holds it. The ions' response holds only at a minimum. Moving the atoms along the vibration at 29i cm⁻¹ would lower the space group to I4/m, R-3 or C2/m, or further, depending on how its components are combined. As calculated, the static permittivity would be 10.9.", "The lowest optical vibration's kinetic energy is 100% Br, and the highest one's 77% Se and 23% Br.", "The structure's symmetry forbids piezoelectricity.", "The remaining notes are on the crystal's structure and ground state.", "The crystal lies 8 meV per atom above another structure of this formula, one built by analogy with a form of K₂TeBr₆, in space group P2_1/c."]}, "run_times": {"this_property": ["r²SCAN+rVV10 finite-difference Γ-point phonons with their ground state (9 atoms, 4×4×4 k-mesh): 17 s on 16 vCPUs (Intel Xeon).", "r²SCAN DFPT permittivity and Born charges with their ground state (9 atoms, 4×4×4 k-mesh, further k-points of its own for the field's response): 17 s on 4 vCPUs (AMD EPYC).", "Together these used 5.7 vCPU-minutes."]}}